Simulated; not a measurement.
{"formula": "Sc4C2SbSe", "space_group": "P-6m2", "property": "orbital make-up of the electronic states", "method": {"name": "r²SCAN, with Löwdin's projections of the states", "program": "our DFT code", "known_error": "In our tests on 61 crystals, our DFT code and VASP agreed within 0.05 eV on a centre and 1 point on a share nine times in ten, but another choice of orbitals often changes a share by 10 to 60% of itself, and typically moves a centre by 0.1 eV, or by 0.3 for an early metal's d and 0.7 for a metal's p."}, "notes": ["Our DFT code projects the states on free atoms' orbitals, made orthogonal by Löwdin's method, and our own script averages over energy, so counts and shares are approximate.", "A shell's centre is the mean energy of the middle 80% of its filled states, over all its element's atoms, and its marks are the means around their 10% and 90% points. Its count includes its share of the bonds, so a formally empty shell has one too.", "Energies are from the Fermi level, and states are counted down to −17 eV. A shell may have gaps between its marks, so its centre is a mean and needn't be a level. Weight in a distant band can pull a mark far out, and the centre too.", "Densities of states are of both spins, and are converged to about 5%, except beside narrow peaks and in dips. Those at the Fermi level are averaged over about 0.1 eV, so beside a steep edge they take in its tail.", "The rest of the states lies in shells that aren't named, such as most elements' outer s, or in no orbital, as between the atoms. Most metals' empty p shells aren't projected on, so their neighbours' counts and shares take in part of that weight.", "The d shell of Sc is wide enough to take in part of the neighbours' states, so its weight in the filled states and at the Fermi level can be too high.", "These states are calculated without spin–orbit coupling, which would split Sb 5p and Se 4p."], "structure": {"cell": {"a": 3.47, "c": 13.206}, "sites": [["Sc", "2g", 0, 0, 0.3587], ["Sc", "2h", "1/3", "2/3", 0.1768], ["C", "2i", "2/3", "1/3", 0.2654], ["Sb", "1a", 0, 0, 0], ["Se", "1d", "1/3", "2/3", 0.5]], "relaxed_in": "r²SCAN", "starting_structure": "a calculated one from the Open Quantum Materials Database"}, "values": {"filled_shells": {"Sc 3d": {"electrons_per_atom": 1.7, "centre_eV": -2.73, "lower_mark_eV": null, "upper_mark_eV": -1.2}, "C 2p": {"electrons_per_atom": 3.5, "centre_eV": -2.09, "lower_mark_eV": -3.4, "upper_mark_eV": -1.5}, "Sb 5s": {"electrons_per_atom": 1.7, "centre_eV": -9.59, "lower_mark_eV": -11.3, "upper_mark_eV": -6.1}, "Sb 5p": {"electrons_per_atom": 3.7, "centre_eV": -2.99, "lower_mark_eV": -5.5, "upper_mark_eV": -1.0}, "Se 4p": {"electrons_per_atom": 4.7, "centre_eV": -3.8, "lower_mark_eV": -5.4, "upper_mark_eV": -1.8}}, "states_at_the_fermi_level_per_eV_per_atom": 0.17, "mean_states_per_eV_per_atom_in_ranges_from_the_fermi_level": {"−1.5 to 0 eV": 0.24, "−0.3 to 0 eV": 0.15, "0 to 0.3 eV": 0.22, "0 to 1.5 eV": 0.39}, "shares_at_the_fermi_level_percent": {"Sc 3d": 70, "Sb 5p": 23, "C 2p": 1, "Sb 5s": 1, "Se 4p": 1, "the rest": 4}, "states_at_the_fermi_level_per_eV_per_atom_of_its_element": {"Sc 3d": 0.25, "C 2p": 0.01, "Sb 5s": 0.012, "Sb 5p": 0.32, "Se 4p": 0.009}}, "ground_state": {"method": "r²SCAN", "program": "our DFT code", "energy_above_hull_meV_per_atom": 3, "magnetic_order": "none"}, "notes_on_the_results": {"notes": ["Part of Sc 3d lies far down, among the s bands, which pull its lower mark down to −8.1 eV, so that isn't given as a value.", "Within 1.5 eV of the Fermi level the density of states, per eV and atom and averaged over about 0.1 eV, is highest (1.11) at the lower end of that range. Within 1.5 eV of the Fermi level it is lowest (0.095) at −0.50 eV."]}, "run_times": {"this_property": ["Our DFT code, r²SCAN single point with density of states (8 atoms, 432 k-points, 2,420-point k-mesh for the density of states): 59 s on 4 vCPUs (AMD EPYC)."]}}